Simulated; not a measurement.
{"formula": "Hf10VSnSb4", "space_group": "I422", "property": "orbital make-up of the electronic states", "method": {"name": "r²SCAN, with Löwdin's projections of the states", "program": "our DFT code", "known_error": "In our tests on 61 crystals, our DFT code and VASP agreed within 0.05 eV on a centre and 1 point on a share nine times in ten, but another choice of orbitals often changes a share by 10 to 60% of itself, and typically moves a centre by 0.1 eV, or by 0.3 for an early metal's d and 0.7 for a metal's p."}, "notes": ["Our DFT code projects the states on free atoms' orbitals, made orthogonal by Löwdin's method, and our own script averages over energy, so counts and shares are approximate.", "A shell's centre is the mean energy of the middle 80% of its filled states, over all its element's atoms, and its marks are the means around their 10% and 90% points. Its count includes its share of the bonds, so a formally empty shell has one too.", "Energies are from the Fermi level, and states are counted down to −17 eV. A shell may have gaps between its marks, so its centre is a mean and needn't be a level. Weight in a distant band can pull a mark far out, and the centre too.", "Densities of states are of both spins, and are converged to about 5%, except beside narrow peaks and in dips. Those at the Fermi level are averaged over about 0.1 eV, so beside a steep edge they take in its tail.", "The rest of the states lies in shells that aren't named, such as most elements' outer s, or in no orbital, as between the atoms. Most metals' empty p shells aren't projected on, so their neighbours' counts and shares take in part of that weight.", "These states are calculated without spin–orbit coupling, which would split Hf 5d, Sb 5p and Sn 5p.", "The remaining notes are on the crystal's structure and ground state.", "r²SCAN can give a metal moments that are too large, or that the real one lacks, and can choose the wrong order."], "structure": {"cell": {"a": 11.02, "c": 5.594}, "sites": [["Hf", "4c", 0, 0.5, 0], ["Hf", "16k", 0.0762, 0.2177, 0.2359], ["V", "2a", 0, 0, 0], ["Sn", "2b", 0, 0, 0.5], ["Sb", "8j", 0.1636, 0.6636, 0.25]], "relaxed_in": "r²SCAN", "starting_structure": "a calculated one, made by putting other elements into a structure from the Materials Project or the Crystallography Open Database and relaxing it with the learned potential PET-OMat"}, "values": {"filled_shells": {"Hf 5d": {"electrons_per_atom": 3.2, "centre_eV": -1.94, "lower_mark_eV": -5.8, "upper_mark_eV": -0.4}, "V 3d": {"electrons_per_atom": 3.8, "centre_eV": -1.49, "lower_mark_eV": -3.0, "upper_mark_eV": -0.4}, "Sn 5s": {"electrons_per_atom": 1.2, "centre_eV": -8.63, "lower_mark_eV": -9.0, "upper_mark_eV": -5.7}, "Sn 5p": {"electrons_per_atom": 3.1, "centre_eV": -3.32, "lower_mark_eV": -5.5, "upper_mark_eV": -1.5}, "Sb 5s": {"electrons_per_atom": 1.4, "centre_eV": -10.57, "lower_mark_eV": -11.3, "upper_mark_eV": -7.9}, "Sb 5p": {"electrons_per_atom": 3.6, "centre_eV": -3.99, "lower_mark_eV": -5.8, "upper_mark_eV": -2.1}}, "states_at_the_fermi_level_per_eV_per_atom": 0.64, "mean_states_per_eV_per_atom_in_ranges_from_the_fermi_level": {"−1.5 to 0 eV": 0.88, "−0.3 to 0 eV": 0.66, "0 to 0.3 eV": 0.6, "0 to 1.5 eV": 0.64}, "shares_at_the_fermi_level_percent": {"Hf 5d": 80, "V 3d": 8, "Sb 5p": 3, "Sn 5p": 1, "the rest": 7}, "states_at_the_fermi_level_per_eV_per_atom_of_its_element": {"Hf 5d": 0.82, "V 3d": 0.84, "Sn 5s": 0.01, "Sn 5p": 0.081, "Sb 5s": 0.011, "Sb 5p": 0.086}}, "ground_state": {"method": "r²SCAN", "program": "our DFT code", "energy_above_hull_meV_per_atom": 3, "magnetic_order": "antiferromagnetic"}, "notes_on_the_results": {"notes": ["Within 1.5 eV of the Fermi level the density of states, per eV and atom and averaged over about 0.1 eV, is highest (1.16) at −0.90 eV. It stays above half of that from −2.03 to +0.47 eV, which reaches beyond those 1.5 eV. Within 1.5 eV of the Fermi level it is lowest (0.54) at +0.60 eV."]}, "run_times": {"this_property": ["Our DFT code, r²SCAN single point with density of states (32 atoms, 100 k-points, 567-point k-mesh for the density of states, spin-polarised): 36 min on 16 vCPUs (Intel Xeon)."]}}